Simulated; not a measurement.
{"material": "Pd(001) on Al-ended Ti₂AlN(0001) (211 MAX structure)", "family": "metal films on ceramics with which they would react", "design": {"metal": "Pd(001)", "substrate": "Ti2AlN(0001):Al"}, "interface": "Pd(001) on Al-ended Ti₂AlN(0001) (211 MAX structure)", "metal_structure": "fcc", "model": "A clean film on a clean face, at 0 K. It is strained to a common cell with at least six of its atoms to a layer, and never to a smaller one or a multiple of that, even where the two lattices match, so it usually meets the face at many different sites. The work of adhesion is the work to part them, or twice the metal's surface energy if that is less. The contact angle follows from it by the Young–Dupré equation.", "method": "r²SCAN+rVV10 with PAW at 450 eV, in the DFT code. The learned potential PET-MAD searched for the face's reconstruction and the film's placing, and DFT relaxed the lowest that it found, with the ceramic's lower half held and the film's outer layers rigid. There is no dipole correction. Each material's crystal and surface energy, and an insulator's band edges, were calculated once beforehand, and aren't among this design's timed runs.", "check_against_measurements": {"summary": "This method failed its check. On 45 pairs that would react, changes in the work of adhesion were 1.3 J/m² from those of liquid drops, mostly read at second hand, where 0.45 was allowed and predicting none gives 0.94. Under half of the large changes had the right sign. The drops' works were divided by 0.78, for temperature. A real drop lies on the products of its reaction, while this film lies on the unreacted crystal. The angle was not scored, and the height and any barrier are unchecked.", "properties": {}}, "known_limit": "The work to part is the strained film's, while the metal's surface energy is the unstrained one. The contact angle, the cap on the work of adhesion and any interface energy therefore mix the two, and may be biased where the strain changes the film's area by over 5%, as it does in this cell. The size of that bias wasn't calculated.", "warnings": ["This face's ending names its highest atoms, or an ionic crystal's highest cation, which needn't make up its whole outer plane."], "work_of_adhesion_J_per_m2": 4.2, "work_to_part_J_per_m2": 5.16, "work_to_part_before_sides_relax_J_per_m2": 5.35, "work_to_part_by_PET_MAD_J_per_m2": 4.51, "given_back_as_sides_relax_J_per_m2": {"film": 0.11, "ceramic": 0.08}, "contact_angle_degrees": 0, "metal_surface_energy_J_per_m2": 2.1, "ceramic_surface_energy_mean_of_both_faces_J_per_m2": 2.55, "first_layer_above_highest_ceramic_atom_angstrom": 1.77, "first_layer_to_nearest_ceramic_atom": {"Pd–Al": {"least_angstrom": 2.4, "mean_angstrom": 2.44, "film_atoms": 12, "film_atoms_near_the_least": 12, "near_means_within_angstrom": 0.35}, "Pd–Ti": {"least_angstrom": 4.12, "mean_angstrom": 4.21, "film_atoms": 12, "film_atoms_near_the_least": 11, "near_means_within_angstrom": 0.35}, "Pd–N": {"least_angstrom": 5.42, "mean_angstrom": 5.46, "film_atoms": 12, "film_atoms_near_the_least": 12, "near_means_within_angstrom": 0.35}}, "in_the_top_angstrom_of_a_cell_of_the_bare_face": "1 Al", "area_angstrom2": 84.1, "film_principal_strains": [-0.0103, -0.065], "angle_as_laid_between_film_shortest_in_plane_bond_and_face_shortest_repeat_degrees": 0.0, "k_mesh": [5, 2, 1], "crystals": ["Ti₂AlN is indexed in P63/mmc, with a = 2.971 Å, c = 13.601 Å, as DFT relaxed it. It started from the Materials Project's entry mp-4978, which PET-MAD relaxed first."], "structure_relaxed_by_PET_MAD": {"cell_angstrom": [[4.456, 2.573, 0.0], [-10.398, 12.864, 0.0], [0.0, 0.0, 30.441]], "elements": ["Al", "Al", "Al", "Al", "Al", "Al", "Al", "Al", "Al", "Al", "Al", "Ti", "Ti", "Ti", "Ti", "Ti", "Ti", "Ti", "Ti", "Ti", "Ti", "Ti", "N", "N", "N", "N", "N", "N", "N", "N", "N", "N", "N", "Ti", "Ti", "Ti", "Ti", "Ti", "Ti", "Ti", "Ti", "Ti", "Ti", "Ti", "Al", "Al", "Al", "Al", "Al", "Al", "Al", "Al", "Al", "Al", "Al", "Ti", "Ti", "Ti", "Ti", "Ti", "Ti", "Ti", "Ti", "Ti", "Ti", "Ti", "N", "N", "N", "N", "N", "N", "N", "N", "N", "N", "N", "Ti", "Ti", "Ti", "Ti", "Ti", "Ti", "Ti", "Ti", "Ti", "Ti", "Ti", "Pd", "Pd", "Pd", "Pd", "Pd", "Pd", "Pd", "Pd", "Pd", "Pd", "Pd", "Pd", "Pd", "Pd", "Pd", "Pd", "Pd", "Pd", "Pd", "Pd", "Pd", "Pd", "Pd", "Pd", "Pd", "Pd", "Pd", "Pd", "Pd", "Pd", "Pd", "Pd", "Pd", "Pd", "Pd", "Pd", "Pd", "Pd", "Pd", "Pd", "Pd", "Pd", "Pd", "Pd", "Pd", "Pd", "Pd", "Pd"], "positions_angstrom": [[-7.3, 11.022, 16.822], [-5.822, 8.468, 16.879], [-4.492, 11.318, 16.846], [-4.362, 5.934, 16.977], [-3.022, 8.725, 16.811], [1.529, 6.0, 17.018], [-1.509, 6.076, 16.779], [2.977, 3.507, 17.01], [0.028, 3.418, 16.767], [-5.972, 13.85, 16.93], [1.556, 0.755, 16.798], [-5.948, 12.022, 14.587], [-4.469, 9.452, 14.584], [-7.417, 9.417, 14.582], [-2.986, 6.874, 14.589], [-1.477, 9.425, 14.596], [-1.494, 4.289, 14.585], [0.008, 6.86, 14.611], [-0.0, 1.701, 14.588], [1.492, 4.294, 14.612], [-8.907, 11.984, 14.588], [2.97, 1.724, 14.607], [-7.433, 12.869, 13.433], [-5.946, 10.299, 13.422], [-4.452, 12.857, 13.424], [-4.46, 7.725, 13.43], [-2.968, 10.284, 13.426], [-2.972, 5.15, 13.439], [-1.486, 7.713, 13.439], [-1.484, 2.572, 13.441], [-0.002, 5.144, 13.445], [0.003, -0.006, 13.437], [1.481, 2.574, 13.444], [-7.428, 11.149, 12.264], [-5.941, 8.572, 12.264], [-4.457, 11.148, 12.263], [-4.457, 5.998, 12.273], [-2.97, 8.573, 12.268], [1.482, 5.999, 12.278], [-1.485, 6.002, 12.274], [2.966, 3.428, 12.277], [0.0, 3.429, 12.275], [-5.946, 13.723, 12.269], [1.484, 0.857, 12.272], [-5.942, 12.007, 10.035], [-4.456, 9.434, 10.035], [-7.427, 9.434, 10.035], [-2.971, 6.861, 10.035], [-1.485, 9.434, 10.035], [-1.485, 4.288, 10.035], [0.0, 6.861, 10.035], [0.0, 1.715, 10.035], [1.486, 4.288, 10.035], [-8.913, 12.007, 10.035], [2.971, 1.715, 10.035], [-7.429, 11.151, 7.791], [-5.944, 8.578, 7.791], [-4.458, 11.151, 7.791], [-4.458, 6.005, 7.791], [-2.973, 8.578, 7.791], [1.484, 6.005, 7.791], [-1.487, 6.005, 7.791], [2.969, 3.432, 7.791], [-0.002, 3.432, 7.791], [-5.944, 13.724, 7.791], [1.484, 0.859, 7.791], [-7.43, 12.866, 6.629], [-5.944, 10.294, 6.629], [-4.459, 12.866, 6.629], [-4.459, 7.721, 6.629], [-2.973, 10.294, 6.629], [-2.973, 5.148, 6.629], [-1.488, 7.721, 6.629], [-1.488, 2.575, 6.629], [-0.002, 5.148, 6.629], [4.454, 2.575, 6.629], [1.483, 2.575, 6.629], [-5.944, 12.009, 5.5], [-4.458, 9.436, 5.5], [-7.429, 9.436, 5.5], [-2.973, 6.863, 5.5], [-1.487, 9.436, 5.5], [-1.487, 4.29, 5.5], [-0.002, 6.863, 5.5], [-0.002, 1.717, 5.5], [1.484, 4.29, 5.5], [-8.915, 12.009, 5.5], [2.969, 1.717, 5.5], [-7.685, 14.534, 18.74], [-9.193, 17.006, 18.765], [-10.628, 19.535, 18.758], [-11.957, 22.077, 18.72], [-13.279, 24.52, 18.705], [-14.649, 26.814, 18.756], [-5.658, 16.14, 18.844], [-7.015, 18.348, 18.833], [-8.293, 20.602, 18.837], [-13.936, 20.336, 18.809], [-15.178, 22.659, 18.719], [-16.569, 25.005, 18.711], [-8.221, 12.92, 20.931], [-9.608, 15.254, 20.916], [-10.971, 17.598, 20.902], [-12.305, 19.958, 20.931], [-13.624, 22.326, 20.922], [-14.97, 24.678, 20.9], [-5.973, 14.153, 20.903], [-7.382, 16.511, 20.922], [-8.76, 18.881, 20.924], [-10.108, 21.272, 20.913], [-11.433, 23.67, 20.898], [-12.779, 26.029, 20.913], [-7.791, 14.72, 22.995], [-9.152, 17.078, 22.995], [-10.514, 19.436, 22.995], [-11.876, 21.795, 22.995], [-13.238, 24.154, 22.995], [-14.599, 26.512, 22.995], [-5.563, 16.006, 22.995], [-6.924, 18.364, 22.995], [-8.286, 20.723, 22.995], [-14.104, 20.508, 22.995], [-15.466, 22.867, 22.995], [-16.827, 25.226, 22.995], [-8.224, 12.897, 24.941], [-9.586, 15.256, 24.941], [-10.947, 17.614, 24.941], [-12.309, 19.972, 24.941], [-13.671, 22.331, 24.941], [-15.032, 24.69, 24.941], [-5.996, 14.184, 24.941], [-7.358, 16.542, 24.941], [-8.719, 18.9, 24.941], [-10.081, 21.259, 24.941], [-11.443, 23.618, 24.941], [-12.804, 25.976, 24.941]]}, "structure_relaxed_by_DFT": {"cell_angstrom": [[4.456, 2.573, 0.0], [-10.398, 12.864, 0.0], [0.0, 0.0, 30.441]], "elements": ["Al", "Al", "Al", "Al", "Al", "Al", "Al", "Al", "Al", "Al", "Al", "Ti", "Ti", "Ti", "Ti", "Ti", "Ti", "Ti", "Ti", "Ti", "Ti", "Ti", "N", "N", "N", "N", "N", "N", "N", "N", "N", "N", "N", "Ti", "Ti", "Ti", "Ti", "Ti", "Ti", "Ti", "Ti", "Ti", "Ti", "Ti", "Al", "Al", "Al", "Al", "Al", "Al", "Al", "Al", "Al", "Al", "Al", "Ti", "Ti", "Ti", "Ti", "Ti", "Ti", "Ti", "Ti", "Ti", "Ti", "Ti", "N", "N", "N", "N", "N", "N", "N", "N", "N", "N", "N", "Ti", "Ti", "Ti", "Ti", "Ti", "Ti", "Ti", "Ti", "Ti", "Ti", "Ti", "Pd", "Pd", "Pd", "Pd", "Pd", "Pd", "Pd", "Pd", "Pd", "Pd", "Pd", "Pd", "Pd", "Pd", "Pd", "Pd", "Pd", "Pd", "Pd", "Pd", "Pd", "Pd", "Pd", "Pd", "Pd", "Pd", "Pd", "Pd", "Pd", "Pd", "Pd", "Pd", "Pd", "Pd", "Pd", "Pd", "Pd", "Pd", "Pd", "Pd", "Pd", "Pd", "Pd", "Pd", "Pd", "Pd", "Pd", "Pd"], "positions_angstrom": [[-7.3, 11.008, 16.799], [-5.848, 8.465, 16.844], [-4.504, 11.314, 16.818], [-4.394, 5.934, 16.927], [-3.047, 8.746, 16.796], [1.517, 5.996, 16.984], [-1.541, 6.108, 16.782], [2.965, 3.491, 16.968], [0.028, 3.406, 16.768], [-5.984, 13.828, 16.888], [1.568, 0.719, 16.793], [-5.958, 12.017, 14.58], [-4.479, 9.449, 14.576], [-7.426, 9.41, 14.574], [-2.995, 6.875, 14.59], [-1.485, 9.419, 14.59], [-1.498, 4.29, 14.598], [0.003, 6.859, 14.613], [-0.003, 1.696, 14.597], [1.49, 4.292, 14.616], [-8.912, 11.978, 14.584], [2.964, 1.721, 14.606], [-7.439, 12.869, 13.43], [-5.954, 10.296, 13.418], [-4.458, 12.852, 13.422], [-4.468, 7.723, 13.429], [-2.973, 10.278, 13.422], [-2.977, 5.149, 13.447], [-1.488, 7.709, 13.438], [-1.486, 2.571, 13.452], [-0.003, 5.143, 13.452], [-0.002, -0.01, 13.441], [1.479, 2.575, 13.448], [-7.434, 11.15, 12.257], [-5.946, 8.572, 12.256], [-4.461, 11.146, 12.254], [-4.458, 5.998, 12.266], [-2.973, 8.569, 12.261], [1.482, 6.001, 12.275], [-1.487, 5.999, 12.273], [2.966, 3.431, 12.273], [-0.003, 3.43, 12.276], [-5.948, 13.723, 12.262], [1.479, 0.86, 12.269], [-5.942, 12.007, 10.035], [-4.456, 9.434, 10.035], [-7.427, 9.434, 10.035], [-2.971, 6.861, 10.035], [-1.485, 9.434, 10.035], [-1.485, 4.288, 10.035], [0.0, 6.861, 10.035], [0.0, 1.715, 10.035], [1.486, 4.288, 10.035], [-8.913, 12.007, 10.035], [2.971, 1.715, 10.035], [-7.429, 11.151, 7.791], [-5.944, 8.578, 7.791], [-4.458, 11.151, 7.791], [-4.458, 6.005, 7.791], [-2.973, 8.578, 7.791], [1.484, 6.005, 7.791], [-1.487, 6.005, 7.791], [2.969, 3.432, 7.791], [-0.002, 3.432, 7.791], [-5.944, 13.724, 7.791], [1.484, 0.859, 7.791], [-7.43, 12.866, 6.629], [-5.944, 10.294, 6.629], [-4.459, 12.866, 6.629], [-4.459, 7.721, 6.629], [-2.973, 10.294, 6.629], [-2.973, 5.148, 6.629], [-1.488, 7.721, 6.629], [-1.488, 2.575, 6.629], [-0.002, 5.148, 6.629], [4.454, 2.575, 6.629], [1.483, 2.575, 6.629], [-5.944, 12.009, 5.5], [-4.458, 9.436, 5.5], [-7.429, 9.436, 5.5], [-2.973, 6.863, 5.5], [-1.487, 9.436, 5.5], [-1.487, 4.29, 5.5], [-0.002, 6.863, 5.5], [-0.002, 1.717, 5.5], [1.484, 4.29, 5.5], [-8.915, 12.009, 5.5], [2.969, 1.717, 5.5], [-7.665, 14.516, 18.728], [-9.178, 17.008, 18.76], [-10.62, 19.555, 18.748], [-11.97, 22.103, 18.705], [-13.299, 24.554, 18.683], [-14.667, 26.856, 18.714], [-5.671, 16.169, 18.827], [-7.01, 18.356, 18.844], [-8.269, 20.586, 18.844], [-13.914, 20.296, 18.769], [-15.153, 22.617, 18.682], [-16.543, 24.974, 18.692], [-8.205, 12.932, 20.91], [-9.59, 15.264, 20.899], [-10.952, 17.607, 20.89], [-12.287, 19.967, 20.91], [-13.609, 22.33, 20.902], [-14.957, 24.68, 20.886], [-5.954, 14.157, 20.888], [-7.368, 16.515, 20.917], [-8.749, 18.89, 20.922], [-10.098, 21.287, 20.903], [-11.423, 23.682, 20.881], [-12.77, 26.04, 20.895], [-7.777, 14.727, 22.971], [-9.139, 17.085, 22.971], [-10.501, 19.444, 22.971], [-11.862, 21.802, 22.971], [-13.224, 24.161, 22.971], [-14.586, 26.519, 22.971], [-5.549, 16.013, 22.971], [-6.911, 18.372, 22.971], [-8.273, 20.73, 22.971], [-14.091, 20.516, 22.971], [-15.452, 22.874, 22.971], [-16.814, 25.233, 22.971], [-8.211, 12.904, 24.917], [-9.572, 15.263, 24.917], [-10.934, 17.621, 24.917], [-12.296, 19.98, 24.917], [-13.657, 22.338, 24.917], [-15.019, 24.697, 24.917], [-5.982, 14.191, 24.917], [-7.344, 16.549, 24.917], [-8.706, 18.908, 24.917], [-10.068, 21.266, 24.917], [-11.429, 23.625, 24.917], [-12.791, 25.983, 24.917]]}, "work_of_adhesion_is_capped": "The calculated work to part is larger than the metal's own work of cohesion, so the work of adhesion is the latter. The work to part is the interface's, and a margin of under about 0.1 J/m² doesn't settle which would break first.", "notes_on_the_results": {"warnings": ["By PET-MAD's energies of known phases, these two would react, by 0.43 eV an atom. This is their contact before any new phase has grown."]}, "run_times": ["search of a film's placings with PET-MAD (136 atoms): 78 s on 16 vCPUs (AMD EPYC).", "r²SCAN+rVV10 relaxation of a slab, 5 runs (48 to 136 atoms): 49 to 627 s each on 16 vCPUs (AMD EPYC, Intel Xeon)."]}